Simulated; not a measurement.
{"formula": "Ba5Mg2Sb5F", "space_group": "Cmcm", "property": "refractive index and optical absorption", "method": {"name": "r²SCAN with spin–orbit coupling, by independent particles, with the shift that would give HSE06's gap without the coupling, and without excitons, local fields or phonons", "program": "dft"}, "notes": ["Optical spectrum by independent particles, in the DFT code with r²SCAN and spin–orbit coupling, on the structure that r²SCAN+rVV10 relaxed, without excitons, local fields or phonons. Each transition is smeared by 0.1 eV, which limits how well an onset is placed."], "caution": "Some of these results are doubtful; see the notes after them.", "values": {"refractive_index_at_589_nm": null, "onset_of_direct_absorption_at_1_per_μm_eV": null}, "structure": {"cell": {"a": 4.954, "b": 23.25, "c": 15.421}, "sites": [["Ba", "4a", 0, 0, 0], ["Ba", "4c", 0, 0.0948, 0.25], ["Ba", "4c", 0, 0.8997, 0.25], ["Ba", "8f", 0, 0.2764, 0.6199], ["Mg", "8f", 0, 0.3657, 0.0894], ["Sb", "4c", 0, 0.293, 0.25], ["Sb", "8f", 0, 0.1493, 0.0052], ["Sb", "8f", 0, 0.4893, 0.1584], ["F", "4c", 0, 0.649, 0.25]], "relaxed_in": "r²SCAN+rVV10", "starting_structure": "a guess, made by putting other elements into another crystal's structure, and relaxing or resizing it with learned potentials"}, "ground_state": {"method": "r²SCAN+rVV10", "program": "dft", "energy_above_hull_meV_per_atom": 0, "magnetic_order": "none"}, "notes_on_the_results": {"notes": ["Since the unshifted direct gap with the coupling is so narrow, none of the figures in these notes is given as a value.", "Every transition is moved up by 0.25 eV, which without the coupling would make the least direct gap 0.37 eV, as in HSE06. The coupling narrows r²SCAN's least direct gap by 0.07 eV, to 0.05 eV, which the shift makes 0.30 eV. The band gap is taken as 0.30 eV too, since the change in r²SCAN's would leave the one in HSE06 at 0.31 eV, above that direct gap.", "Averaged over polarisations, absorption reaches 1 per μm (10⁴ cm⁻¹) at 0.32 eV, which is 0.01 eV above the band gap of 0.30 eV, and 10 per μm at 2.22 eV. At 589 nm (2.10 eV) it is 8.5 per μm.", "Some polarisation reaches 1 per μm at 0.30 eV, but from 0.47 to 0.62 eV none does, and only at 1.41 eV do they all. So no spread is given. By axis, it is first reached at 1.18 eV along a, 1.41 eV along b and 0.30 eV along c. In between, the strongest absorption falls back to 0.56 per μm, at 0.54 eV.", "Up to 7 eV, the mean ε₂, smoothed by 0.1 eV, has a peak of 13 at 3.9 eV.", "With the ions held, the mean permittivity is 9.96 in the static limit, for a long-wave index of 3.16 and a birefringence of 0.654. At 589 nm the mean refractive index is 3.55 (3.49 along a, 3.43 along b and 3.73 along c), with a birefringence of 0.300. That photon's energy lies above the direct gap, so the index there is the real part of a complex one, and can change fast with the wavelength. The mean index rises by 0.4709 from 656 to 486 nm, for an Abbe number of 5.4, which doesn't count, since the crystal absorbs at or near those wavelengths.", "Sunlight (AM1.5G) offers 68.9 mA/cm² above the band gap of 0.30 eV, of which a film 500 nm thick on a mirror, with no reflection at its front, absorbs 54.8. With only the radiative loss of a perfect absorber with that gap, the film's efficiency would be 4.0%.", "Without the coupling, by the same functional and shift, absorption would reach 1 per μm at 1.17 eV, which is 0.80 eV above its band gap of 0.37 eV; the spread between polarisations would be 0.38 eV; at 589 nm the absorption would be 7.9 per μm and the index 3.56; the film's efficiency would be 5.4%.", "Local fields, which are strong in a molecule or a molecular ion, would lower the index most along its bonds, and can halve the birefringence. The shift exceeds the unshifted direct gap with the coupling, so the strength of the absorption near the edge is uncertain. With the coupling the unshifted direct gap is under 0.15 eV. In this sum one k-point at so narrow a gap stands for its whole cell of the mesh, or is missed, so the absorption near the edge and the permittivity can be out several times over.", "The remaining notes are on the crystal's structure and ground state.", "In r²SCAN+rVV10, a gap as narrow as this crystal's is often half the real one, or less.", "Spin–orbit coupling takes the ground state's density of states at the Fermi level from 0.00 to 0.02 per eV per atom."], "on_the_method": {"known_error": "Our tests don't cover a spectrum that fails its checks."}}, "run_times": {"this_property": ["r²SCAN single point (26 atoms, 10 k-points): 19 s on 4 vCPUs (AMD EPYC).", "r²SCAN single point (26 atoms, 81 k-points): 18 s on 16 vCPUs (AMD EPYC).", "r²SCAN single point with band energies, 2 runs (26 atoms, 40 k-points): 20 s (bands at 9 k-points) and 41 s (bands at 49 k-points) on 16 vCPUs (AMD EPYC).", "HSE06 single point with band energies, 4 runs (26 atoms, 10 k-points): from 32 s (bands at 2 k-points) to 59 s (bands at 5 k-points) on 32 vCPUs (AMD EPYC), summing to 2.9 min.", "r²SCAN+SOC single point with band energies (26 atoms, 20 k-points, with a search for the band edges over many further k-points): 60 s on 16 vCPUs (AMD EPYC).", "r²SCAN+SOC ground state and band symmetries (26 atoms, 72 k-points): 15 min on 16 vCPUs (AMD EPYC).", "r²SCAN+SOC single point with independent-particle optics (26 atoms, 60 k-points, 480-point k-mesh for the optics, 708 bands): 27 min on 16 vCPUs (AMD EPYC).", "r²SCAN single point with independent-particle optics, 2 runs (26 atoms, 354 bands): 2.4 min (81 k-points, k·p interpolation between the k-points) and 4.1 min (60 k-points, 480-point k-mesh for the optics) on 16 vCPUs (AMD EPYC).", "Together these used 15 vCPU-hours."]}}